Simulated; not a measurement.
{"formula": "CrV2Se2S4", "space_group": "Pc", "property": "dielectric response", "method": {"name": "PBEsol+U (U = 2.8 eV on Cr and 2.4 eV on V) perturbation theory, at 0 K", "program": "dft", "known_error": "In our tests of PBEsol on magnetic insulators, nearly all with a U, the electronic permittivity was typically 17% above the measured one (17 crystals, whose mean errors ran from 5 to 40%), and the static one typically 15% off, mostly too high, and at worst by about 43% (19, many measured at room temperature), but no tested crystal was made of layers or chains."}, "notes": ["HSE06, or a U, can also open a gap in a crystal that is really a metal, and an insulator's response then doesn't apply to it.", "The remaining notes are on the crystal's structure and ground state.", "r²SCAN+rVV10 can give a metal moments that are too large, or that the real one lacks, and can choose the wrong order."], "caution": "The crystal's structure or ground state is in some doubt; see the notes after the results.", "values": {"static_permittivity": null, "electronic_permittivity": null, "ionic_permittivity": null, "refractive_index": null, "principal_refractive_indices": null, "birefringence": null, "reflectance_below_the_gap": null, "electronic_polarisability_Å3_per_formula_unit": null, "static_permittivity_tensor": null, "electronic_permittivity_tensor": null, "born_charges_e": null, "infrared_active_frequencies_cm-1": null, "permittivity_that_each_adds": null, "other_optical_frequencies_cm-1": null, "highest_polar_longitudinal_frequency_cm-1": null}, "structure": {"cell": {"a": 18.586, "b": 3.211, "c": 5.546, "beta": 95.73}, "sites": [["Cr", "2a", 0, 0.2482, 0], ["V", "2a", 0.336, 0.2533, 0.7786], ["V", "2a", 0.6614, 0.2532, 0.2186], ["Se", "2a", 0.0862, 0.2495, 0.3628], ["Se", "2a", 0.9138, 0.2495, 0.3052], ["S", "2a", 0.257, 0.25, 0.0858], ["S", "2a", 0.4152, 0.2498, 0.1385], ["S", "2a", 0.5824, 0.2498, 0.8587], ["S", "2a", 0.7406, 0.2499, 0.9116]], "relaxed_in": "r²SCAN+rVV10", "starting_structure": "a calculated one from the Alexandria database"}, "ground_state": {"method": "r²SCAN+rVV10", "program": "dft", "energy_above_hull_meV_per_atom": 119, "magnetic_order": "antiferromagnetic"}, "notes_on_the_results": {"notes": ["No permittivity is given. In r²SCAN+rVV10 the gap is under 0.3 eV, so the crystal was relaxed again in PBEsol+U, with a U of 2.8 eV on Cr and 2.4 eV on V. These results are for that crystal, and the structure that is given is the one from which it began. The new cell is 0.6% larger. In PBEsol+U the crystal has no gap, so it screens a steady field completely.", "The crystal has no gap in r²SCAN+rVV10, and a separate run found one of 0.15 eV in HSE06.", "The remaining notes are on the crystal's structure and ground state.", "The crystal's structure is within 0.1 Å of space group R3m.", "The crystal's relaxation began in space group P3m1 with 9 atoms in the primitive cell, and didn't keep that symmetry.", "The ground state's bands, in r²SCAN+rVV10, touch or overlap only slightly, and that functional can close a real gap."]}, "run_times": {"this_property": ["r²SCAN+U+rVV10 single point, 5 runs (36 atoms, 16 k-points, spin-polarised): 19 to 41 s each on 16 vCPUs (AMD EPYC), summing to 2.5 min.", "r²SCAN+U+rVV10 search for the lowest filling of the orbitals (36 atoms, 9 k-points, spin-polarised, light settings): 9.8 min on 16 vCPUs (AMD EPYC).", "r²SCAN+U+rVV10 relaxation, 2 runs (36 atoms, spin-polarised): 1.7 min (140 k-points, 2 steps) and 2.8 min (60 k-points, 7 steps) on 16 vCPUs (AMD EPYC).", "PBEsol+U single point, 5 runs (36 atoms, 16 k-points, spin-polarised): 29 s to 1.8 min each on 4 vCPUs (AMD EPYC), summing to 5.0 min.", "PBEsol+U search for the lowest filling of the orbitals (36 atoms, 9 k-points, spin-polarised, light settings): 7.8 min on 4 vCPUs (AMD EPYC).", "PBEsol+U relaxation, 2 runs (36 atoms, spin-polarised): 2.0 min (140 k-points, 3 steps) and 2.0 min (60 k-points, 8 steps) on 16 vCPUs (AMD EPYC).", "PBEsol+U single point with band energies, 2 runs (36 atoms, 140 k-points, spin-polarised): 98 s (bands at 15 k-points) and 3.6 min (bands at 135 k-points) on 16 vCPUs (AMD EPYC).", "Together these used 7.8 vCPU-hours."]}}